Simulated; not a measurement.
{"formula": "CaLa2YAs4", "space_group": "P2/m", "property": "orbital make-up of the electronic states", "method": {"name": "r²SCAN+rVV10, with Löwdin's projections of the states", "program": "our DFT code", "known_error": "In our tests on 61 crystals, our DFT code and VASP agreed within 0.05 eV on a centre and 1 point on a share nine times in ten, but another choice of orbitals often changes a share by 10 to 60% of itself, and typically moves a centre by 0.1 eV, or by 0.3 for an early metal's d and 0.7 for a metal's p."}, "notes": ["Our DFT code projects the states on free atoms' orbitals, made orthogonal by Löwdin's method, and our own script averages over energy, so counts and shares are approximate.", "A shell's centre is the mean energy of the middle 80% of its filled states, over all its element's atoms, and its marks are the means around their 10% and 90% points. Its count includes its share of the bonds, so a formally empty shell has one too.", "Energies are from the Fermi level, and states are counted down to −12 eV, or −17 for La 5d, Y 4d, As 4s and As 4p. A shell may have gaps between its marks, so its centre is a mean and needn't be a level. Weight in a distant band can pull a mark far out, and the centre too.", "Densities of states are of both spins, and are converged to about 5%, except beside narrow peaks and in dips. Those at the Fermi level are averaged over about 0.1 eV, so beside a steep edge they take in its tail.", "The rest of the states lies in shells that aren't named, such as most elements' outer s, or in no orbital, as between the atoms. Most metals' empty p shells aren't projected on, so their neighbours' counts and shares take in part of that weight.", "The empty d shell of Ca is projected on for the shares, and not for the counts.", "The d shells of Ca, La and Y are wide enough to take in part of the neighbours' states, so their weight in the filled states and at the Fermi level can be too high.", "The f shell of La is empty in the free atom, so its count is mixed in from other states, and its weight in the filled states and at the Fermi level depends much on the projection."], "structure": {"cell": {"a": 7.309, "b": 4.286, "c": 7.449, "beta": 109.79}, "sites": [["Ca", "1a", 0, 0, 0], ["La", "1e", 0.5, 0.5, 0], ["La", "1g", 0.5, 0, 0.5], ["Y", "1f", 0, 0.5, 0.5], ["As", "2m", 0.2391, 0, 0.7418], ["As", "2n", 0.2426, 0.5, 0.2532]], "relaxed_in": "r²SCAN+rVV10", "starting_structure": "a calculated one from the Alexandria database"}, "values": {"filled_shells": {"La 5d": {"electrons_per_atom": 2.0, "centre_eV": null, "lower_mark_eV": null, "upper_mark_eV": -0.5}, "La 4f": {"electrons_per_atom": 0.2, "centre_eV": -0.76, "lower_mark_eV": -4.1, "upper_mark_eV": -0.1}, "Y 4d": {"electrons_per_atom": 1.9, "centre_eV": null, "lower_mark_eV": null, "upper_mark_eV": -0.5}, "As 4s": {"electrons_per_atom": 1.6, "centre_eV": -9.27, "lower_mark_eV": -9.7, "upper_mark_eV": -8.8}, "As 4p": {"electrons_per_atom": 4.1, "centre_eV": -1.2, "lower_mark_eV": -2.4, "upper_mark_eV": -0.3}}, "states_at_the_fermi_level_per_eV_per_atom": 0.61, "mean_states_per_eV_per_atom_in_ranges_from_the_fermi_level": {"−1.5 to 0 eV": 1.31, "−0.3 to 0 eV": 1.06, "0 to 0.3 eV": 0.31, "0 to 1.5 eV": 0.12}, "shares_at_the_fermi_level_percent": {"As 4p": 74, "La 5d": 8, "Ca 3d": 6, "La 4f": 5, "Y 4d": 4, "the rest": 3}, "states_at_the_fermi_level_per_eV_per_atom_of_its_element": {"Ca 3d": 0.31, "La 5d": 0.2, "La 4f": 0.12, "Y 4d": 0.18, "As 4s": 0.003, "As 4p": 0.9}}, "ground_state": {"method": "r²SCAN+rVV10", "program": "our DFT code", "energy_above_hull_meV_per_atom": 87, "magnetic_order": "none"}, "notes_on_the_results": {"notes": ["Part of La 5d lies far down, among the s bands, which pull its lower mark down to −8.5 eV, and can pull its centre too, which comes out at −1.96 eV, so neither is given as a value.", "Part of Y 4d lies far down, among the s bands, which pull its lower mark down to −8.3 eV, and can pull its centre too, which comes out at −1.86 eV, so neither is given as a value.", "Within 1.5 eV of the Fermi level the density of states, per eV and atom and averaged over about 0.1 eV, is highest (1.75) at −1.30 eV. It stays above half of that from −1.53 to −0.48 eV, which reaches beyond those 1.5 eV. Within 1.5 eV of the Fermi level it is lowest (0.006) at +0.75 eV."]}, "run_times": {"this_property": ["Our DFT code, r²SCAN+rVV10 single point with density of states, 2 runs (8 atoms, 200 k-points, 1,500-point k-mesh for the density of states): 29 to 39 s each on 16 vCPUs (AMD EPYC).", "Of these, the runs added for the analysis of the shells (methods run: r²SCAN+rVV10) used 10 vCPU-minutes.", "Of these, the runs added for the analysis of the Fermi level (methods run: r²SCAN+rVV10) used 7.7 vCPU-minutes.", "A calculation may also rest on runs that weren't added for it."]}}